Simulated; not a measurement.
{"material": "amorphous Al₇₁Si₂₉ oxynitride with 17% N", "family": "silicate glasses and oxynitrides", "design": {"base": "Al", "second": "Si", "second_percent": 29, "third": null, "third_percent": 0, "fourth": null, "fourth_percent": 0, "nitrogen": 17}, "nominal_atomic_percent": {"Al": 28.22, "N": 10.24, "O": 50.01, "Si": 11.53}, "method": "The learned potential PET-MAD-S 1.6 cooled 6 melts of about 100 atoms (starting temperature 3800 to 4300 K) at 83 to 95 K/ps, with its pressure corrected to DFT's, to 45% of their starting temperature, and then to 300 K in a few ps. r²SCAN+rVV10 then relaxed each glass's atoms and volume at 0 K. Springs kept the hot anions from pairing. So fast a quench leaves more disorder than a real glass has, and the composition may really crystallise or unmix. VASP then calculated the cells in r²SCAN+rVV10 at one k-point, without spin. A cell counts as relaxed if no force is over 0.15 eV/Å. A learned potential proposes how the ions follow a strain or a field, and directions in which it slides are pinned. That can leave one cell's modulus a fifth too high. The moduli are Voigt's averages, an upper bound. Neighbours are counted within 1.32 times the cation's usual distance to its three nearest anions, and their means are over the cations. The mean bond length averages each kind of bond's median. The formation energy is from the elements' crystals and molecules, whose runs had their own cutoff and k-meshes, with no correction. The electrons' responses are plain r²SCAN's. The spectrum is of independent electrons on a finer mesh, with the empty bands raised by HSE06's shift. Tauc's line is fitted where α is 30,000 to 200,000 per cm, and no gap is given where it ends well below the cells' lowest transitions. The index is at 633 nm, from ε∞ in a finite field, with that spectrum's dispersion.", "check_against_measurements": {"summary": "Against measurements on dense films and bulk glasses of oxides and oxynitrides, this method's mean error, and its root-mean-square error in a change, were: density 1% low and 5% (45 cases); Young's modulus 18% low and 21% (29 cases); index 1% high and 3% (34 cases); dielectric constant κ 3% low and 37% (76 cases); Tauc gap 13% low and 23% (31 cases, and 1 with no value). Over amorphous materials of all sorts, they were 1% high and 2% for 50 bond lengths, and 1% high and 13% for 53 coordination numbers. No formation energy or thermal conductivity was compared.", "properties": {"density": {"bar": "met", "least_change_taken_as_resolved": "12%"}, "Young's modulus": {"bar": "missed, with an error in a change of 21% (23% among films), against a bar of 11% and 64% for predicting no change", "least_change_taken_as_resolved": "26%"}, "refractive index": {"bar": "missed, with an error in a change of 4.1% among films, against a bar of 3.5% and 19% for predicting no change", "least_change_taken_as_resolved": "7%"}, "dielectric constant κ": {"bar": "missed, with an error in a change of 37% (45% among films), against a bar of 15% and 90% for predicting no change", "least_change_taken_as_resolved": "57%"}, "Tauc gap": {"bar": "missed, with an error in a change of 23%, against a bar of 9% and 39% for predicting no change", "least_change_taken_as_resolved": "26%"}, "mean bond length": {"bar": "missed, with an error in a change of 2.7% among films, against a bar of 2% and 22% for predicting no change", "least_change_taken_as_resolved": "4%"}, "mean coordination number": {"bar": "missed, with an error in a change of 13% (15% among films), against a bar of 10% and 69% for predicting no change", "least_change_taken_as_resolved": "17%"}}}, "density_g_per_cm3": {"mean": 2.996, "standard_error": 0.032, "cells": 6}, "youngs_modulus_gpa": {"mean": 153.129, "standard_error": 4.286, "cells": 6}, "refractive_index": {"mean": 1.718, "standard_error": 0.006, "cells": 4}, "static_dielectric_constant": {"mean": 7.898, "standard_error": 0.361, "cells": 4}, "tauc_gap_ev": {"mean": 5.387, "standard_error": 0.081, "cells": 4}, "mean_coordination": {"mean": 4.307, "standard_error": 0.017, "cells": 6}, "mean_bond_length_angstrom": {"mean": 1.779, "standard_error": 0.001, "cells": 6}, "formation_energy_ev_per_atom": {"mean": -2.765, "standard_error": 0.003, "cells": 6}, "reuss_lower_bound_on_youngs_modulus_gpa": 140.994, "neighbours": {"Al": {"N": {"number": 0.817, "median_distance_angstrom": 1.883}, "O": {"number": 3.615, "median_distance_angstrom": 1.813}}, "N": {"Al": {"number": 2.262, "median_distance_angstrom": 1.883}, "Si": {"number": 1.23, "median_distance_angstrom": 1.706}}, "O": {"Al": {"number": 2.037, "median_distance_angstrom": 1.813}, "Si": {"number": 0.67, "median_distance_angstrom": 1.633}}, "Si": {"N": {"number": 1.087, "median_distance_angstrom": 1.706}, "O": {"number": 2.913, "median_distance_angstrom": 1.633}}}, "spectrum": {"note": "Near and below the gap it includes the defect states that so fast a quench leaves.", "photon_energy_ev": [4.4, 4.9, 5.4, 5.9, 6.4, 6.9, 7.4, 7.9, 8.4], "epsilon_2": [0.002, 0.015, 0.027, 0.093, 0.234, 0.422, 0.711, 0.982, 1.271]}, "notes_on_the_results": {"remarks": ["HSE06's highest filled and lowest empty levels at Γ, which may be a defect's, lie 4.89, 4.93, 4.78, 4.32 eV apart in the cells. It puts the six levels on each side of the gap 1.00 eV further apart, on average, than r²SCAN does.", "Tauc's line is fitted to the cells' mean r²SCAN spectrum of independent electrons, raised by that much, where α is 30,000 to 200,000 cm⁻¹. α first reaches 10,000 cm⁻¹ at 5.75 eV and 100,000 cm⁻¹ at 7.10 eV.", "The cells' own indices are 1.728, 1.704, 1.730, 1.710, and those cells' mean density is 3.030 g/cm³."]}, "run_times": ["melt and quench on the learned potential PET-MAD-S 1.6 (with VASP's single points, to correct its pressure), 6 runs (98 to 103 atoms): 6,072 to 8,156 s each on 4 vCPUs (AMD EPYC).", "r²SCAN+rVV10 relaxation in VASP, 6 runs (98 to 103 atoms): 197 to 497 s each on 16 vCPUs (AMD EPYC, Intel Xeon).", "r²SCAN response to a field in VASP, 4 runs (98 to 103 atoms): 327 to 1,293 s each on 16 vCPUs (AMD EPYC, Intel Xeon).", "r²SCAN+rVV10 force constants in VASP, 4 runs (98 to 103 atoms): 349 to 757 s each on 16 vCPUs (AMD EPYC).", "r²SCAN+rVV10 elastic constants in VASP, 6 runs (98 to 103 atoms): 580 to 853 s each on 16 vCPUs (AMD EPYC, Intel Xeon).", "HSE06 levels in VASP, 4 runs (98 to 103 atoms): 124 to 142 s each on 16 vCPUs (AMD EPYC).", "r²SCAN optical spectrum in VASP, 4 runs (98 to 103 atoms): 367 to 632 s each on 16 vCPUs (AMD EPYC, Intel Xeon)."]}